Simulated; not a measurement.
{"formula": "KNa2IrCl6", "space_group": "R3", "property": "Mössbauer parameters", "of": {"nucleus": "193Ir"}, "method": {"name": "r²SCAN+rVV10", "program": "dft", "known_error": "These runs use's own PAW data, which differ from the ground state's."}, "notes": ["Spin–orbit coupling is left out, which can move the gradients at and beside Ir. In our tests it moved some heavy elements' by next to nothing, and Bi's in Bi₂Se₃ by over half.", "The remaining notes are on the crystal's structure and ground state.", "In our tests on compounds of Rh, Ir, Pd, Pt or Au with oxygen or a halogen, the gap in r²SCAN+rVV10 was typically 30 to 50% narrower than HSE06's, which may itself be too wide.", "With spin–orbit coupling a gap in r²SCAN+rVV10 is usually too narrow, so it needn't be nearer the real one than the gap without."], "structure": {"cell": {"a": 6.826, "c": 18.482}, "sites": [["K", "3a", 0, 0, 0], ["Na", "3a", 0, 0, 0.1905], ["Na", "3a", 0, 0, 0.7075], ["Ir", "3a", 0, 0, 0.5135], ["Cl", "9b", 0.0481, 0.3771, 0.1076], ["Cl", "9b", 0.0684, 0.6858, 0.2566]], "relaxed_in": "r²SCAN+rVV10", "starting_structure": "a calculated one from the Alexandria database"}, "values": {"sites": {"Ir": {"isomer_shift_mm_per_s": -2.1, "quadrupole_splitting_mm_per_s": 0.07, "Vzz_1e21_V_per_m2": 0.45, "asymmetry": 0, "Vzz_axis": "along c"}}}, "ground_state": {"method": "r²SCAN+rVV10", "program": "dft", "energy_above_hull_meV_per_atom": 58, "magnetic_order": "none"}, "notes_on_the_results": {"notes": ["The parameters are for atoms at rest. Velocities are for the γ ray of 73 keV. The splitting has the sign of eQVzz, for the ground level's tabulated quadrupole moment Q of +751 mb (Stone, IAEA, INDC(NDS)-0833, 2021).", "By Löwdin's projections in the DFT code, Ir's d orbitals hold 7.63 electrons, and dxy + dx²−y² − (dxz + dyz)/2 − dz² is +0.02, with z along the axis of Vzz. These counts move charge from anions to cations, so they compare only between sites with like neighbours, and to about 0.03 electron. A positive imbalance makes Vzz more positive, but uneven p orbitals, which aren't counted, often outweigh it.", "The isomer shift is against Ir metal, from the density at the nucleus by a straight line that is fitted to the measured shifts of 7 sites. So few sites make the known error itself unsure, and five of them are complex ions, which we calculated in salts of our own choice."]}, "run_times": {"this_property": ["r²SCAN+rVV10 single point with electric field gradients (10 atoms, 196 k-points): 29 s on 4 vCPUs (Intel Xeon).", "r²SCAN+rVV10 single point (10 atoms, 196 k-points): 45 s on 4 vCPUs (Intel Xeon).", "Together these used 4.9 vCPU-minutes."]}}